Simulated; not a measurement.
{"step": "CHNH* → HCN* + H*", "face": "Rh(111)", "about": "Part of a network of reactions for the thermal atomic layer deposition of Rh on itself. The slab was cut from the crystal at rev-vdW-DF2's lattice (a = 3.811 Å), and is 6.6 Å thick, with its lowest 50% of atoms held. In rev-vdW-DF2's tests of this slab with Cl, CO and an adatom, a finer k-mesh than the energies' moved an energy of adsorption by up to 0.01 eV (0.6%), a wider cell (where the site was the same) by 0.04 eV (2.1%), and more held layers by 0.06 eV (3.0%), where the percentages are of those energies' mean size. The clean slab has no moment in rev-vdW-DF2, but r²SCAN+rVV10 has a magnetic state that is 3 meV an atom lower, which isn't used.", "method": "Plane-wave PAW DFT in our DFT code. rev-vdW-DF2 made the structures and vibrations, from starts that learned potentials proposed, and r²SCAN+rVV10, optB88-vdW and RPBE are single points on those structures. optB88-vdW is close kin to rev-vdW-DF2, so their agreement shows little, and RPBE has no dispersion, so it binds large fragments too weakly. A star marks what is adsorbed. Each fragment is alone in its cell on a clean face, where a film that grows is crowded and rough. Energies are electronic, with no zero-point energy unless they say so. The slab is Rh64, with its lowest 32 atoms held, in a cell of 1.01 nm² by 22.5 Å, with a dipole correction. Its k-mesh is 2×2 shifted for structures and 3×3 shifted for energies, which are extrapolated from a Gaussian smearing of 0.2 eV. Each energy had a search for lower electronic states. rev-vdW-DF2's also tested for a magnet, and the other methods have spin only where it found one. Wavenumbers are with the slab held still, so by the reduced mass the stretch of a bond to one of its atoms is too low, by up to about half where that atom is much the lighter. Reactants and products are each at their lowest found, and apart, from runs that aren't among those timed here. Atoms count as bonded within 1.22 times the sum of their covalent radii plus 0.1 Å, and hollows of different stacking aren't told apart.", "search": "The learned potential PET-MAD began 18 scans and 40 guesses with the bonds half made, and refined the lowest, which it also tried at 24 other places. Another learned potential climbed from 32 copies of the lowest tops. DFT tried 2 of the lowest paths, and a lower one may exist. Moves between sites and conformers are taken to be faster than the step. One calculator jumped between all these structures, which is the likely cause of any warning on its trajectory's energy.", "known_errors": ["Against 15 barriers of small molecules on Ru, Rh, Ir and NiAl, derived from measurements (three are those of functionals that match molecular beams, one of them RPBE), the mean absolute error was 0.41 eV (46% of the mean size) in rev-vdW-DF2, 0.50 (55%) in r²SCAN+rVV10, 0.35 (39%) in optB88-vdW and 0.16 (18%) in RPBE. On average rev-vdW-DF2 put the 7 from the gas 0.56 eV (77%) too low, the 5 splittings on the surface 0.29 eV (31%) too low and the 3 recombinations 0.28 eV (22%) too high. In rev-vdW-DF2, 29 differences between them of over 0.2 eV (0.87 on average) were 58% off, and 86% had the right sign. So rev-vdW-DF2 missed our pass mark (0.2 eV and 25%, with differences under 50% off and 85% right in sign). RPBE met it. Trends between faces are barely tested. No measured case had a halogen, a precursor or a large ligand, or was on Mo or a silicide.", "A random 162 steps were searched again on PET-MAD alone, about three times as hard and from another seed. In rev-vdW-DF2 its top was over 0.1 eV lower (about 14% of a typical barrier) in 24, and that much higher in 11. Only 10 of the lower ones were converged saddles that lead to the products, and those were at most 0.5 eV lower.", "As a test of the program alone, VASP made r²SCAN+rVV10 single points on the same structures for 1099 steps of smaller fragments without spin. Its barriers differed from our DFT code's by a mean 0.004 eV (0.6% of their mean size), and by at most 0.03."], "outcome": "The top is a saddle that was converged on DFT's forces, with a negative curvature along its mode. DFT relaxations from its two sides gave the structures before and after it. Those could stop at 0.05 eV/Å, so either may be a shelf and no true minimum.", "top_above_the_reactants_eV": {"rev-vdW-DF2": 1.18, "r²SCAN+rVV10": 1.23, "optB88-vdW": 1.22, "RPBE": 1.18, "range": "0.05 eV, 4% of their mean size (0.05 eV without RPBE)"}, "reaction_energy_eV": {"rev-vdW-DF2": 0.2, "r²SCAN+rVV10": 0.15, "optB88-vdW": 0.22, "RPBE": 0.18, "range": "0.07 eV, 37% of their mean size (0.07 eV without RPBE)", "signs": "agree"}, "rates": {"about": "By transition-state theory, at kT/h over the highest in free energy of the top and the two sides, with no tunnelling, diffusion or count of equivalent paths. Where two fragments meet, a constant is per site, and is to be multiplied by both coverages. The adsorbate's atoms vibrate harmonically on a rigid slab, with imaginary modes and those under 50 cm⁻¹ raised to that, which understates the entropy of what is loosely bound.", "°C": [200, 300, 400], "forward": {"rev-vdW-DF2_zero_point_change_to_the_top_eV": -0.24, "rev-vdW-DF2_prefactor_over_the_top_at_300_°C_per_s": "1.4e+13", "log10_rate_constant_per_s": {"rev-vdW-DF2": [3.0, 4.9, 6.2], "r²SCAN+rVV10": [2.5, 4.4, 5.8], "optB88-vdW": [2.6, 4.5, 5.9], "RPBE": [3.0, 4.9, 6.2], "range": [0.5, 0.5, 0.4], "range_without_RPBE": [0.5, 0.5, 0.4]}}, "backward": {"rev-vdW-DF2_zero_point_change_to_the_top_eV": -0.07, "rev-vdW-DF2_prefactor_over_the_top_at_300_°C_per_s": "1.0e+13", "log10_rate_constant_per_s": {"rev-vdW-DF2": [3.2, 5.0, 6.2], "r²SCAN+rVV10": [2.1, 4.1, 5.5], "optB88-vdW": [3.0, 4.8, 6.1], "RPBE": [3.0, 4.8, 6.1], "range": [1.1, 0.9, 0.7], "range_without_RPBE": [1.1, 0.9, 0.7]}}}, "in_rev-vdW-DF2": {"apart": {"CHNH*": "C to 2 Rh; N to 2 Rh", "HCN*": "C to 2 Rh; N to 2 Rh", "H*": "H to 3 Rh"}, "along_the_path": {"before": {"eV_against_the_top_on_the_structures_mesh": -1.14, "parting_N3–H4_Å": 1.03, "bonded": "C to 2 Rh; N to 2 Rh"}, "top": {"eV_against_the_top_on_the_structures_mesh": 0.0, "parting_N3–H4_Å": 1.41, "bonded": "C to 2 Rh; N to 2 Rh; H to 2 Rh"}, "after": {"eV_against_the_top_on_the_structures_mesh": -0.8, "parting_N3–H4_Å": 2.6, "bonded": "C to 2 Rh; N to 2 Rh; H to 3 Rh"}}, "at_the_top": {"bonds_to_the_slab_Å": {"C1–Rh(s)": [2.01, 2.15], "N3–Rh(s)": [2.01, 2.23], "H4–Rh(s)": [1.84, 1.99]}, "own_bonds_Å": {"C1–H2": 1.1, "C1–N3": 1.33}, "bader_charge_e": -0.36, "bader_charges_e": {"C1": 0.3, "H2": 0.1, "N3": -0.92, "H4": 0.16}, "work_function_eV": {"clean": 5.43, "with_it": 5.23}, "d_band_centre_of_the_bonded_atoms_when_clean_eV": -1.77, "largest_move_of_a_slab_atom_Å": 0.11, "wavenumbers_cm-1": "1203i 211 267 302 424 489 559 706 964 1063 1207 2978", "structure_Å": "C1 0.00 0.00 1.65; H2 0.59 -0.31 2.53; N3 -1.33 0.04 1.68; H4 -2.12 -1.08 1.37; Rh(s) -0.61 -1.36 0.10; Rh(s) 0.75 1.03 0.10; Rh(s) -2.00 1.06 0.09; Rh(s) -3.37 -1.35 0.04"}}, "run_times": ["a search for a fragment's poses with the learned potential PET-MAD (68 atoms): 174 s on 16 vCPUs (AMD EPYC).", "a search for a step's saddles with the learned potential PET-MAD (68 atoms): 481 s on 16 vCPUs (AMD EPYC).", "rev-vdW-DF2 search for a saddle and its ends in our DFT code, with the learned potential PET-MAD choosing the steps (68 atoms): 578 s on 16 vCPUs (AMD EPYC).", "rev-vdW-DF2 relaxation of a slab in our DFT code (64 atoms): 27 s on 16 vCPUs (AMD EPYC).", "rev-vdW-DF2 single point on a slab in our DFT code, with a search for lower electronic states, 3 runs (64 to 68 atoms): 21 to 288 s each on 16 vCPUs (AMD EPYC).", "r²SCAN+rVV10 single point on a slab in our DFT code, with a search for lower electronic states, 2 runs (64 to 68 atoms): 103 to 212 s each on 16 vCPUs (AMD EPYC).", "optB88-vdW single point on a slab in our DFT code, with a search for lower electronic states, 2 runs (64 to 68 atoms): 43 to 67 s each on 16 vCPUs (AMD EPYC).", "RPBE single point on a slab in our DFT code, with a search for lower electronic states, 2 runs (64 to 68 atoms): 26 to 54 s each on 16 vCPUs (AMD EPYC).", "searches for saddles and their ends with a learned potential, and not DFT (68 atoms): 15 s on one shared H100.", "rev-vdW-DF2 force constants of an adsorbate by finite differences in our DFT code (68 atoms): 396 s on 16 vCPUs (AMD EPYC)."]}